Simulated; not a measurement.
{"material": "amorphous SiO₂/largely crystalline HfO₂ with an oxide layer of 50% Ga and 50% Sn, at 3.6×10¹⁴ cations/cm²", "family": "thinner and thicker dipole layers between amorphous silica and largely crystalline hafnia", "design": {"dopant": "Sn", "codopant": "Ga", "share": 50, "cations": 4}, "added_cations_1e14_per_cm2": {"Ga": 1.81, "Sn": 1.81}, "method": "Learned potentials made this structure. NEP89 quenched the two films, and PET-MAD relaxed them, and then, with every mass set to 25 u, melted the middle of the stack at 5000 K, held it at 3200 K for 4.5 ps, cooled it to 1400 K in 9 ps and then to 100 K, and relaxed it. r²SCAN at 500 eV (PAW, Γ point, dipole correction) then relaxed it for up to 12 steps, towards 0.12 eV/Å. Atoms tagged 0 stayed where the potentials put them, and those tagged 2 moved as one body. The undoped stacks' and crystalline oxides' values were calculated beforehand in the DFT code, with the same PAW files. A threshold shift is the vacuum step of a blank, which is the same stack with a layer of HfO₂, less this stack's. The blank's layer has as many cations as this one. What HSE06 adds to the blank is taken from a blank with eight. No cell was tested for whether bonds still join the silica to the hafnia.", "check_against_measurements": "At this dose the method failed its check. With La, Al and Y, mean shifts from the blank were 0.165 V off, where predicting no shift gives 0.166, though the three came out in the measured order. From the stack with no layer, which wasn't the check's zero, they were 0.05 V off. The measured values were interpolated or scaled from other doses, and the other elements and quantities are unchecked at this one. No measured shift was compared for Ga. No measured shift was compared for Sn.", "limits": "There is no silicon channel, gate metal or fixed charge, and the layer was put at the interface by hand. The potentials have no explicit long-range electrostatics. PET-MAD's energies favour large dipoles more than r²SCAN's do, so it probably exaggerates differences between layers. The slab's free faces can set its gap. The melt's height is fixed by an assumed volume for each oxide, which the added thickness mostly repeats.", "note": "This is one small glass. Its step scatters from glass to glass by 0.6 to 1.2 V, depending on the layer, so only the mean of many is a prediction. A state's shares are as the DFT code divides it among the atoms, and another division would give other shares.", "zero_of_the_shifts": "The blank only adds HfO₂ to HfO₂, which should shift nothing, yet its vacuum step lies 0.21 ± 0.05 V from that of the stack with no layer, for an unknown cause. So the zero of these shifts is unsure by about that much, and those from the blank were mostly more negative than the measured ones.", "threshold_shift_of_all_cells_V": {"mean": 0.028, "standard_error": 0.079, "cells": 119, "mean_from_the_stack_with_no_layer": 0.277}, "r2SCAN": {"vacuum_step_hafnia_less_silica_eV": -0.989, "slab_gap_eV": 3.705, "highest_filled_state_shares": {"O": 0.95, "Si": 0.0, "Hf": 0.05, "Ga": 0.0, "Sn": 0.0}, "lowest_empty_state_shares": {"O": 0.54, "Si": 0.0, "Hf": 0.14, "Ga": 0.03, "Sn": 0.29}, "threshold_shift_V": -0.458, "largest_force_left_eV_per_angstrom": 0.108, "dopants": {"Ga": {"effective_coordination_number": 4.51, "oxygen_bond_angstrom": 1.932, "share_of_its_oxygens_on_Si": 0.11, "share_of_its_oxygens_on_Hf": 0.89}, "Sn": {"effective_coordination_number": 5.01, "oxygen_bond_angstrom": 2.041, "share_of_its_oxygens_on_Si": 0.3, "share_of_its_oxygens_on_Hf": 0.8}}, "Si_O_Si_bridges": 46, "oxygens_on_one_Si": 4, "O_O_bonds": 0}, "structure_from_the_learned_potentials": {"cell_angstrom": [10.5, 10.5, 28.0], "elements": "O Si O O O O Si O O O Si O O Si O O Si Si Si O O Si O O O Si Si O Si O O O Si O O Si Si O O Si O Si O Si O O O O Si Si O O Si O O Si O O Si O O O O O O O Si O O O Si O O O Hf O O O O O Hf O O Hf O O Hf O O O Hf O O O Hf O O O Hf O Hf O O O O O O O O O O O Hf O O Hf Hf Hf O O Hf O O Hf Hf Hf Hf Hf Hf Hf O O O Hf Hf Hf O O O O O O Hf O Ga Ga Sn O O O O O Sn O O", "tags": "01001000101100110111010010110011010010011000100000010010000101110110111111221222111211221221211221211122211212222211212222212122211111112111121211111111111", "positions_angstrom": [[7.891, 5.193, 6.552], [8.426, 2.065, 11.547], [6.822, 0.282, 8.282], [1.609, 0.13, 8.233], [0.754, 9.928, 11.643], [0.536, 1.276, 6.111], [8.693, 3.921, 7.216], [8.406, 7.182, 8.254], [3.458, 8.809, 12.185], [0.491, 7.145, 8.146], [8.78, 4.76, 10.304], [7.69, 1.864, 10.116], [2.058, 3.404, 5.602], [9.74, 7.282, 9.192], [9.722, 6.117, 10.334], [7.076, 9.002, 10.237], [4.563, 2.6, 8.491], [2.369, 7.64, 11.859], [3.466, 4.859, 11.67], [6.472, 7.205, 12.079], [5.439, 8.671, 7.985], [10.1, 10.259, 10.535], [3.94, 5.146, 5.464], [1.858, 6.798, 5.873], [3.105, 5.024, 10.074], [4.308, 0.776, 6.162], [5.988, 6.02, 11.108], [1.057, 7.747, 12.859], [6.03, 9.64, 9.136], [7.02, 7.79, 6.079], [5.924, 9.743, 12.445], [3.885, 0.93, 12.182], [7.302, 1.797, 8.548], [9.791, 8.815, 9.819], [4.41, 7.724, 5.718], [0.564, 7.515, 6.549], [7.07, 8.7, 11.869], [9.622, 7.086, 5.922], [4.414, 2.258, 5.413], [3.224, 2.099, 11.249], [7.687, 2.134, 12.964], [1.221, 1.483, 9.035], [6.127, 2.892, 8.589], [3.434, 6.524, 6.2], [5.068, 4.942, 11.896], [3.928, 3.719, 7.536], [5.436, 10.142, 5.805], [4.317, 1.161, 7.754], [8.194, 6.815, 6.673], [3.628, 3.622, 5.947], [8.135, 2.38, 7.264], [2.812, 6.142, 12.404], [0.884, 2.815, 6.531], [3.536, 6.479, 7.809], [10.215, 0.991, 9.442], [1.424, 10.497, 6.611], [8.848, 4.271, 8.777], [2.868, 0.084, 5.874], [5.616, 8.594, 6.369], [9.21, 3.525, 11.287], [0.703, 9.109, 6.292], [8.476, 8.717, 12.636], [1.886, 1.655, 10.483], [4.759, 10.06, 10.099], [10.112, 3.799, 6.443], [4.183, 2.516, 10.039], [3.51, 6.469, 9.424], [1.507, 2.741, 8.048], [5.05, 6.7, 9.946], [9.138, 0.568, 11.625], [4.488, 9.964, 11.711], [2.475, 7.507, 10.207], [8.463, 0.994, 16.815], [3.467, 8.366, 17.924], [10.128, 0.604, 21.057], [8.381, 9.988, 20.77], [10.133, 0.907, 18.85], [6.629, 9.666, 22.582], [8.379, 7.265, 20.578], [8.376, 2.015, 20.571], [10.131, 4.962, 17.059], [0.955, 6.666, 16.829], [0.242, 8.765, 15.125], [4.878, 8.519, 22.159], [10.059, 6.363, 18.841], [3.401, 3.219, 18.233], [1.377, 8.521, 22.163], [1.377, 4.742, 20.773], [8.708, 9.022, 17.465], [4.877, 9.989, 20.768], [8.377, 3.266, 22.157], [1.358, 3.888, 16.948], [8.378, 4.74, 20.771], [1.094, 9.231, 17.742], [8.177, 7.276, 18.393], [3.129, 1.974, 22.526], [3.132, 7.225, 22.535], [8.116, 5.98, 16.888], [6.628, 5.854, 21.062], [2.957, 0.796, 18.967], [1.402, 2.36, 18.428], [2.759, 5.834, 15.164], [4.876, 4.741, 20.771], [6.624, 7.226, 22.53], [6.627, 1.974, 22.524], [10.264, 5.358, 15.038], [8.692, 3.524, 16.786], [4.874, 7.266, 20.575], [1.312, 1.069, 16.82], [4.876, 2.015, 20.57], [10.124, 1.972, 22.529], [1.377, 9.99, 20.77], [3.127, 0.604, 21.056], [1.374, 7.268, 20.58], [6.275, 8.337, 17.857], [8.565, 2.246, 18.472], [8.379, 8.518, 22.161], [1.065, 6.726, 14.786], [3.126, 9.667, 22.583], [1.374, 2.017, 20.573], [4.876, 3.266, 22.156], [10.129, 9.665, 22.586], [10.125, 7.223, 22.539], [10.177, 10.275, 16.622], [10.127, 5.856, 21.064], [1.573, 7.447, 18.478], [1.376, 3.268, 22.159], [6.63, 0.603, 21.055], [3.126, 5.856, 21.063], [6.883, 10.184, 17.255], [6.53, 3.18, 18.328], [3.817, 2.948, 15.323], [6.886, 0.696, 18.957], [4.883, 6.907, 18.387], [2.899, 10.229, 17.265], [3.244, 4.402, 16.425], [6.627, 4.414, 22.584], [6.63, 6.077, 19.031], [6.585, 0.15, 15.235], [10.186, 3.501, 18.754], [3.483, 10.374, 15.365], [10.127, 4.413, 22.587], [4.834, 1.276, 15.201], [3.126, 4.414, 22.586], [7.895, 1.485, 14.701], [4.914, 2.243, 18.639], [6.837, 4.311, 16.672], [5.09, 5.398, 16.914], [6.531, 2.762, 15.366], [9.535, 0.459, 14.629], [7.265, 5.217, 10.574], [3.071, 6.047, 18.9], [10.181, 9.501, 13.313], [2.954, 3.405, 12.17], [4.937, 0.871, 17.234]]}, "structure_after_r2SCAN": {"cell_angstrom": [10.5, 10.5, 28.0], "elements": "O Si O O O O Si O O O Si O O Si O O Si Si Si O O Si O O O Si Si O Si O O O Si O O Si Si O O Si O Si O Si O O O O Si Si O O Si O O Si O O Si O O O O O O O Si O O O Si O O O Hf O O O O O Hf O O Hf O O Hf O O O Hf O O O Hf O O O Hf O Hf O O O O O O O O O O O Hf O O Hf Hf Hf O O Hf O O Hf Hf Hf Hf Hf Hf Hf O O O Hf Hf Hf O O O O O O Hf O Ga Ga Sn O O O O O Sn O O", "tags": "01001000101100110111010010110011010010011000100000010010000101110110111111221222111211221221211221211122211212222211212222212122211111112111121211111111111", "positions_angstrom": [[7.891, 5.193, 6.552], [8.492, 2.076, 11.484], [6.822, 0.282, 8.282], [1.609, 0.13, 8.233], [0.798, 9.972, 11.478], [0.536, 1.276, 6.111], [8.693, 3.921, 7.216], [8.406, 7.182, 8.254], [3.403, 8.853, 12.112], [0.491, 7.145, 8.146], [8.813, 4.753, 10.306], [7.698, 1.89, 10.096], [2.058, 3.404, 5.602], [9.74, 7.282, 9.192], [9.733, 6.123, 10.332], [7.052, 8.98, 10.227], [4.563, 2.6, 8.491], [2.341, 7.692, 11.71], [3.437, 4.891, 11.664], [6.45, 7.196, 12.086], [5.439, 8.671, 7.985], [10.098, 10.276, 10.43], [3.94, 5.146, 5.464], [1.858, 6.798, 5.873], [3.106, 5.04, 10.065], [4.308, 0.776, 6.162], [6.006, 5.99, 11.127], [0.95, 7.744, 12.561], [6.03, 9.64, 9.136], [7.02, 7.79, 6.079], [5.882, 9.734, 12.405], [3.921, 0.974, 12.169], [7.302, 1.797, 8.548], [9.754, 8.827, 9.766], [4.41, 7.724, 5.718], [0.564, 7.515, 6.549], [7.044, 8.691, 11.857], [9.622, 7.086, 5.922], [4.414, 2.258, 5.413], [3.206, 2.138, 11.245], [7.744, 2.17, 12.876], [1.221, 1.483, 9.035], [6.127, 2.892, 8.589], [3.434, 6.524, 6.2], [5.034, 4.96, 11.92], [3.928, 3.719, 7.536], [5.436, 10.142, 5.805], [4.317, 1.161, 7.754], [8.194, 6.815, 6.673], [3.628, 3.622, 5.947], [8.135, 2.38, 7.264], [2.756, 6.204, 12.338], [0.884, 2.815, 6.531], [3.536, 6.479, 7.809], [10.192, 1.024, 9.362], [1.424, 10.497, 6.611], [8.848, 4.271, 8.777], [2.868, 0.084, 5.874], [5.616, 8.594, 6.369], [9.317, 3.504, 11.228], [0.703, 9.109, 6.292], [8.462, 8.714, 12.586], [1.875, 1.669, 10.484], [4.745, 10.089, 10.065], [10.112, 3.799, 6.443], [4.172, 2.537, 10.036], [3.563, 6.456, 9.4], [1.507, 2.741, 8.048], [5.106, 6.64, 9.918], [9.146, 0.552, 11.538], [4.462, 9.982, 11.666], [2.54, 7.546, 10.092], [8.484, 0.949, 16.479], [3.517, 8.265, 17.486], [10.181, 0.529, 20.64], [8.434, 9.913, 20.353], [10.18, 0.82, 18.426], [6.682, 9.591, 22.165], [8.432, 7.189, 20.161], [8.429, 1.94, 20.153], [10.213, 4.867, 16.65], [0.909, 6.631, 16.443], [0.335, 8.715, 14.875], [4.93, 8.444, 21.742], [10.105, 6.256, 18.452], [3.523, 3.112, 17.829], [1.43, 8.445, 21.746], [1.43, 4.667, 20.355], [8.742, 8.971, 17.125], [4.93, 9.914, 20.35], [8.43, 3.191, 21.739], [1.463, 3.83, 16.595], [8.431, 4.664, 20.353], [1.171, 9.172, 17.437], [8.239, 7.195, 17.987], [3.182, 1.898, 22.109], [3.185, 7.15, 22.118], [8.2, 5.908, 16.474], [6.681, 5.778, 20.644], [3.023, 0.715, 18.563], [1.508, 2.281, 18.023], [2.855, 5.812, 14.939], [4.928, 4.666, 20.354], [6.677, 7.15, 22.113], [6.68, 1.899, 22.107], [10.412, 5.22, 14.621], [8.754, 3.443, 16.329], [4.927, 7.191, 20.158], [1.41, 1.002, 16.433], [4.928, 1.94, 20.153], [10.177, 1.897, 22.112], [1.43, 9.915, 20.352], [3.18, 0.529, 20.638], [1.427, 7.193, 20.163], [6.331, 8.237, 17.439], [8.622, 2.216, 18.088], [8.432, 8.443, 21.744], [1.16, 6.636, 14.435], [3.179, 9.591, 22.166], [1.427, 1.942, 20.156], [4.929, 3.191, 21.739], [10.182, 9.59, 22.169], [10.178, 7.148, 22.121], [10.247, 10.224, 16.369], [10.18, 5.781, 20.647], [1.633, 7.362, 18.072], [1.429, 3.193, 21.741], [6.682, 0.528, 20.638], [3.179, 5.781, 20.646], [6.909, 10.087, 16.88], [6.627, 3.137, 17.969], [3.809, 2.83, 14.874], [6.864, 0.645, 18.558], [4.936, 6.827, 17.969], [2.981, 10.14, 16.857], [3.354, 4.274, 16.047], [6.68, 4.339, 22.167], [6.692, 5.998, 18.61], [6.661, 0.091, 14.904], [10.247, 3.42, 18.329], [3.566, 10.261, 14.96], [10.18, 4.338, 22.169], [4.882, 1.195, 14.765], [3.178, 4.339, 22.169], [7.974, 1.482, 14.576], [5.04, 2.12, 18.228], [6.905, 4.272, 16.314], [5.168, 5.32, 16.516], [6.494, 2.702, 15.124], [9.637, 0.452, 14.402], [7.296, 5.17, 10.65], [3.129, 5.958, 18.484], [10.216, 9.487, 13.132], [2.901, 3.445, 12.144], [4.966, 0.772, 16.824]]}, "run_times": ["melt and quench of 2 cells with the learned potential PET-MAD, 64 runs (155 atoms): 1,915 to 4,981 s each on 4 vCPUs (AMD EPYC, Intel Xeon).", "r²SCAN relaxation, 128 runs (155 atoms): 108 to 999 s each on 16 vCPUs (AMD EPYC, Intel Xeon).", "HSE06 single point, 4 runs (155 atoms): 549 to 798 s each on 16 vCPUs (AMD EPYC, Intel Xeon)."]}